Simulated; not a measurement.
{"formula": "AsSe2", "space_group": "C2/m", "property": "electronic permittivity and Born charges", "method": {"name": "HSE06 perturbation theory, with the ions held, on the structure from r²SCAN+rVV10", "program": "dft", "known_error": "In our tests of HSE06 on 19 crystals without moments, the electronic permittivity was typically 2% from the measured one, and at worst 35% too low."}, "notes": ["The indices and the reflectance, at normal incidence, hold well below the gap and above the vibrations, and the polarisability is by Clausius and Mossotti's relation. A single permittivity is a mean over directions, and the single index and the reflectance follow from the mean electronic permittivity. The principal indices are listed lowest first, and the birefringence is their spread.", "Tensors have x along a and y in the plane of a and b, and a Born tensor is that of the atom at its site's listed position, with a row for each direction of the field. An element's sites are numbered in the structure's order."], "caution": "Some of these results are doubtful; see the notes after them.", "values": {"electronic_permittivity": 15.2, "refractive_index": 3.89, "principal_refractive_indices": [2.767, 4.115, 4.569], "birefringence": 1.801, "reflectance_below_the_gap": 0.35, "electronic_polarisability_Å3_per_formula_unit": 14.7, "electronic_permittivity_tensor": [[16.9, 0, 0.06], [0, 20.9, 0], [0.06, 0, 7.66]], "born_charges_e": [{"site": "As1", "mean": 4.63, "tensor": [[4.31, 0, -1.76], [0, 8.66, 0], [-1.0, 0, 0.92]]}, {"site": "As2", "mean": 4.67, "tensor": [[4.49, 0, 1.43], [0, 8.31, 0], [0.84, 0, 1.2]]}, {"site": "Se1", "mean": -2.51, "tensor": [[-2.94, 0, -0.18], [0, -4.06, 0], [-0.57, 0, -0.53]]}, {"site": "Se2", "mean": -2.56, "tensor": [[-2.81, 0, 0.78], [0, -4.57, 0], [0.93, 0, -0.29]]}, {"site": "Se3", "mean": -2.03, "tensor": [[-1.35, 0, 1.68], [0, -4.27, 0], [0.55, 0, -0.48]]}, {"site": "Se4", "mean": -2.19, "tensor": [[-1.7, 0, -1.94], [0, -4.06, 0], [-0.74, 0, -0.82]]}]}, "structure": {"cell": {"a": 15.691, "b": 3.849, "c": 12.05, "beta": 124.97}, "sites": [["As", "4i", 0.1293, 0, 0.4377], ["As", "4i", 0.1836, 0, 0.0597], ["Se", "4i", 0.1675, 0, 0.8498], ["Se", "4i", 0.2973, 0, 0.6496], ["Se", "4i", 0.4084, 0, 0.4375], ["Se", "4i", 0.467, 0, 0.0671]], "relaxed_in": "r²SCAN+rVV10", "starting_structure": "a guess, made by putting other elements into another crystal's structure, and relaxing or resizing it with learned potentials"}, "ground_state": {"method": "r²SCAN+rVV10", "program": "dft", "energy_above_hull_meV_per_atom": 37, "magnetic_order": "none"}, "notes_on_the_results": {"notes": ["Those differ slightly, which adds to the error of any difference between the runs, and can by itself fail a check.", "The field's first k-mesh was too coarse, so HSE06's response is from a finer one.", "Light that passes straight through the layers has indices of 4.115 and 4.569, which differ by 0.454.", "Where the gap without exact exchange is narrow or closed, as it is here, HSE06's electronic permittivity can be far off.", "The structure's stability wasn't tested in HSE06. In r²SCAN+rVV10 a vibration at Γ is imaginary, at 76i cm⁻¹.", "The remaining notes are on the crystal's structure and ground state.", "Another structure of this formula, one from Alexandria in space group C2, lies 22 meV per atom below the crystal.", "At its size, the gap in r²SCAN+rVV10 is typically 20 to 40% too narrow, by our tests, and can be under half the real one."]}, "run_times": {"this_property": ["HSE06 single point (12 atoms, 36 k-points): 22 s on 16 vCPUs (AMD EPYC).", "HSE06 DFPT permittivity and Born charges with their ground state (12 atoms, 36 k-points): 19 min on 32 vCPUs (AMD EPYC).", "r²SCAN DFPT permittivity and Born charges with their ground state (12 atoms, 36 k-points): 2.5 min on 16 vCPUs (AMD EPYC).", "r²SCAN DFPT permittivity and Born charges with their ground state (12 atoms, 120 k-points, 540-point k-mesh for the density and further k-points of its own for the field's response): 2.3 min on 16 vCPUs (AMD EPYC).", "HSE06 DFPT permittivity and Born charges with their ground state (12 atoms, 108 k-points, further k-points of its own for the field's response): 28 min on 32 vCPUs (Intel Xeon).", "Together these used 26 vCPU-hours."]}}